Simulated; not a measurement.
{"formula": "RbKCdF4", "space_group": "I4mm", "property": "Bader charges", "method": {"name": "r²SCAN, with Bader's analysis of the density", "program": "our DFT code", "known_error": "In our tests on over 100 crystals, our DFT code's and VASP's mean charges of an element differed by 0.01 e in the median, and by about 0.3 e at most, in perchlorates, where our DFT code's match a calculation with all the electrons."}, "notes": ["A Bader charge is not an oxidation state: in a salt it's usually smaller, and in an alloy it also counts how the atoms share the space.", "Our own script averages the atoms' charges, and gives any maximum of the density on a bond between two like atoms of a non-metal or metalloid to those atoms.", "The remaining notes are on the crystal's structure and ground state.", "The gap of a halide in r²SCAN is typically 25 to 35% too narrow, by our tests."], "structure": {"cell": {"a": 4.391, "c": 13.595}, "sites": [["Rb", "2a", 0, 0, 0], ["K", "2a", 0, 0, 0.2884], ["Cd", "2a", 0, 0, 0.6442], ["F", "2a", 0, 0, 0.4811], ["F", "2a", 0, 0, 0.8057], ["F", "4b", 0, 0.5, 0.1489]], "relaxed_in": "r²SCAN", "starting_structure": "a calculated one from the Alexandria database"}, "values": {"mean_charges_e": {"Rb": 0.9, "K": 0.9, "Cd": 1.47, "F": -0.82}, "mean_basin_volumes_Å3": {"Rb": 26.1, "K": 21.1, "Cd": 13.5, "F": 16.9}}, "ground_state": {"method": "r²SCAN", "program": "our DFT code", "energy_above_hull_meV_per_atom": 20, "magnetic_order": "none"}, "notes_on_the_results": {"notes": ["The basins leave out 2% of the cell, where the density is under 0.001 electrons per bohr³."]}, "run_times": {"this_property": ["Our DFT code, r²SCAN single point with Bader charges (7 atoms, 288 k-points): 16 s on 4 vCPUs (Intel Xeon)."]}}